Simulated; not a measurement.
{"formula": "Li8OsO6", "space_group": "P-1", "property": "Bader charges", "method": {"name": "r²SCAN, with Bader's analysis of the density", "program": "our DFT code", "known_error": "In our tests on over 100 crystals, our DFT code's and VASP's mean charges of an element differed by 0.01 e in the median, and by about 0.3 e at most, in perchlorates, where our DFT code's match a calculation with all the electrons."}, "notes": ["A Bader charge is not an oxidation state: in a salt it's usually smaller, and in an alloy it also counts how the atoms share the space.", "Our own script averages the atoms' charges, and gives any maximum of the density on a bond between two like atoms of a non-metal or metalloid to those atoms.", "The values leave out spin–orbit coupling.", "The remaining notes are on the crystal's structure and ground state.", "With spin–orbit coupling a gap in r²SCAN is usually too narrow, so it needn't be nearer the real one than the gap without.", "The magnetic orders were compared without spin–orbit coupling, which is strong on Os, and can change which is lowest.", "r²SCAN can choose the wrong magnetic order, or give one to a crystal that really has none."], "caution": "The crystal's structure or ground state is in some doubt; see the notes after the results.", "values": {"mean_charges_e": {"Li": 0.88, "Os": 1.84, "O": -1.48}, "mean_basin_volumes_Å3": {"Li": 2.8, "Os": 12.4, "O": 15.1}}, "structure": {"cell": {"a": 5.312, "b": 5.409, "c": 5.852, "alpha": 90.88, "beta": 116.39, "gamma": 119.15}, "sites": [["Li", "2i", 0.1315, 0.2351, 0.6442], ["Li", "2i", 0.2568, 0.4912, 0.3605], ["Li", "2i", 0.304, 0.6375, 0.9772], ["Li", "2i", 0.4191, 0.8994, 0.6531], ["Os", "1a", 0, 0, 0], ["O", "2i", 0.134, 0.9062, 0.7578], ["O", "2i", 0.1524, 0.7623, 0.2411], ["O", "2i", 0.477, 0.3891, 0.2376]], "relaxed_in": "r²SCAN", "starting_structure": "a calculated one from the Open Quantum Materials Database"}, "ground_state": {"method": "r²SCAN", "program": "our DFT code", "energy_above_hull_meV_per_atom": 46, "magnetic_order": "antiferromagnetic"}, "notes_on_the_results": {"notes": ["The remaining notes are on the crystal's structure and ground state.", "The crystal's relaxation began in space group R-3 with 15 atoms in the primitive cell, and didn't keep that symmetry.", "Without a U, the gap in r²SCAN of a compound with moments on an open d shell can be several times too narrow.", "By the formula's charges, its Os has four 5d electrons, and in an octahedron spin–orbit coupling usually leaves such an ion with no moment (J = 0). So the real crystal may well have no moments on Os, and no order of them. In our tests K₂OsBr₆ and Ba₂YIrO₆ kept their moments even with the coupling, though both are really non-magnetic (Warzanowski et al., doi:10.1103/PhysRevB.108.125120, 2023; and Hammerath et al., arXiv:1707.06027, 2017)."]}, "run_times": {"this_property": ["Our DFT code, r²SCAN single point with Bader charges (30 atoms, 160 k-points, spin-polarised): 82 s on 16 vCPUs (Intel Xeon)."]}}